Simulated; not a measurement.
{"formula": "Li3WO4", "space_group": "P-1", "property": "effective masses", "method": {"name": "r²SCAN+U without spin–orbit coupling or phonons, as the bare bands' conductivity masses, averaged over each edge's carriers at 300 K", "program": "The DFT code and BoltzTraP2 26.3.1"}, "notes": ["A carrier's mass is the harmonic mean over directions.", "The distance to the next band is the least at one k-point, among the states within 0.1 eV of the edge.", "Values are capped at 50 mₑ. A heavier mass is only rough, and the interpolation's noise can make it far too light.", "Coordinates of k are in the reciprocal axes of the conventional cell.", "The remaining notes are on the crystal's structure and ground state.", "A U works against bonds between atoms of Mo or W, and favours moments in their place. There are such bonds in this crystal, whose energy above the hull may therefore be much too high, unless the competing phases have them too.", "In our tests on oxides, the gap in r²SCAN with a U missed measured ones by 0.5 eV on average, and was about as often too wide as too narrow."], "caution": "Some of these results are doubtful; see the notes after them.", "structure": {"cell": {"a": 5.041, "b": 5.267, "c": 5.822, "alpha": 88.75, "beta": 88.81, "gamma": 68.76}, "sites": [["Li", "2i", 0.2303, 0.4888, 0.1087], ["Li", "2i", 0.2308, 0.0077, 0.8928], ["Li", "2i", 0.2563, 0.0249, 0.361], ["W", "2i", 0.2753, 0.511, 0.6279], ["O", "2i", 0.0096, 0.7049, 0.3848], ["O", "2i", 0.0222, 0.7423, 0.857], ["O", "2i", 0.4785, 0.2624, 0.8449], ["O", "2i", 0.4905, 0.758, 0.6301]], "relaxed_in": "r²SCAN+U (U = 3 eV on W)", "starting_structure": "a calculated one from the Alexandria database"}, "values": {"electron_mass_mₑ": 3.0, "electron_masses_by_direction_mₑ": {"along c": 1.8, "at 2° from [1−10]": 2.6, "along [110]": 22}, "electron_density_of_states_mass_mₑ": 5.3, "effective_density_of_conduction_states_at_300_K_per_cm3": 3e+20, "conduction_bottom_at": "near k = (0.2, 0.21, 0)", "distance_to_the_next_conduction_band_eV": 0.69, "hole_mass_mₑ": 3.7, "hole_masses_by_direction_mₑ": {"at 26° from [1−1−1]": 1.8, "at 4° from [111]": 4.1, "at 16° from [01−1]": "over 50"}, "hole_density_of_states_mass_mₑ": 7.3, "effective_density_of_valence_states_at_300_K_per_cm3": 5e+20, "valence_top_at": "zone-boundary point k = (0, 0, 0.5)", "distance_to_the_next_valence_band_eV": 1.96}, "ground_state": {"method": "r²SCAN+U", "program": "dft", "energy_above_hull_meV_per_atom": 51, "magnetic_order": "none"}, "notes_on_the_results": {"notes": ["Holes, whose edge lies at the zone-boundary point k = (0, 0, 0.5): 1.78 mₑ at 26° from [1−1−1], 4.11 at 4° from [111] and 59 at 16° from [01−1], with a harmonic mean of 3.65. Their density-of-states mass, with all bands and valleys, is 7.31 mₑ. At the edge's own wavevector, the next band lies 2.32 eV lower. Among the states within 0.1 eV of the edge, that vertical distance falls to about 1.96 eV.", "The remaining notes are on the crystal's structure and ground state.", "The crystal's relaxation began in space group P2/c with 16 atoms in the primitive cell, and didn't keep that symmetry.", "The lowest calculated mixture of competing phases rests on the fitted energy of W, with which that metal's compounds are usually off by 0.1 eV for each of its atoms, and seldom by over 0.3. Alloys and other metal-rich compounds of W are left out in r²SCAN+U, and one of them might lower the mixture."], "on_the_method": {"known_error": "We have no test on bands as narrow as its holes', whose masses depend strongly on the functional and the U, and whose real carriers often hop as small polarons."}}, "run_times": {"this_property": ["r²SCAN+U single point with band energies, 6 runs (16 atoms, 280 k-points): from 16 s (bands at 52 k-points) to 25 s (bands at 320 k-points) on 16 vCPUs (Intel Xeon), summing to 1.8 min.", "BoltzTraP2, band interpolation and Boltzmann transport (16 atoms, 2 bands, 511 irreducible k-points): 10 s on 4 vCPUs (Intel Xeon).", "Together these used 30 vCPU-minutes."]}}